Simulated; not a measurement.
{"formula": "La6GaSn", "space_group": "P4/mmm", "property": "Bader charges", "method": {"name": "r²SCAN, with Bader's analysis of the density", "program": "our DFT code", "known_error": "In our tests on over 100 crystals, our DFT code's and VASP's mean charges of an element differed by 0.01 e in the median, and by about 0.3 e at most, in perchlorates, where our DFT code's match a calculation with all the electrons."}, "notes": ["Sites are numbered by element in the order of the structure's list, and are given only where an element's atoms differ by 0.05 e or more.", "A Bader charge is not an oxidation state: in a salt it's usually smaller, and in an alloy it also counts how the atoms share the space.", "Our own script averages the atoms' charges, and gives any maximum of the density on a bond between two like atoms of a non-metal or metalloid to those atoms.", "Electrons between the atoms, as in an electride, count as an atom's unless the density has a maximum there.", "The values leave out spin–orbit coupling."], "caution": "The crystal's structure or ground state is in some doubt; see the notes after the results.", "values": {"mean_charges_e": {"La": 0.59, "Ga": -1.72, "Sn": -1.83}, "charges_of_unlike_sites_e": {"La1": 0.52, "La2": 0.65, "La3": 0.6}, "mean_basin_volumes_Å3": {"La": 28.8, "Ga": 35.7, "Sn": 41.3}}, "structure": {"cell": {"a": 5.004, "c": 9.98}, "sites": [["La", "1a", 0, 0, 0], ["La", "1b", 0, 0, 0.5], ["La", "4i", 0, 0.5, 0.2443], ["Ga", "1c", 0.5, 0.5, 0], ["Sn", "1d", 0.5, 0.5, 0.5]], "relaxed_in": "r²SCAN", "starting_structure": "a calculated one from the Alexandria database"}, "ground_state": {"method": "r²SCAN", "program": "our DFT code", "energy_above_hull_meV_per_atom": 47, "magnetic_order": "ferromagnetic", "kind_of_order_is_decided_in_this_method": false}, "notes_on_the_results": {"notes": ["The remaining notes are on the crystal's structure and ground state.", "The magnetic order is undecided, since the lowest states are too close to rank with confidence. DFT often gives a metal weak moments that the real one lacks, so this one's may not be real."]}, "run_times": {"this_property": ["Our DFT code, r²SCAN single point with Bader charges (8 atoms, 384 k-points, spin-polarised): 1.8 min on 4 vCPUs (AMD EPYC)."]}}